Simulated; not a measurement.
{"property": "how strain changes a hop's barrier", "host": "hexagonal La2O3", "formula": "La2O3", "defect": "an interstitial Sn", "symbol": "Sn_i", "method": "Plane-wave PAW DFT, in a supercell of 120 sites with one k-point away from Γ, Gaussian smearing of 0.01 eV and no symmetry, at 0 K and without vibrations, dispersion or spin–orbit coupling. The starts are the lowest form and the highest saddle of the lowest path for long-range travel that a search with elastic bands had found in r²SCAN, without strain and with an older build. r²SCAN relaxed the atoms to 0.005 eV/Å without strain, and to 0.01 at each strain of the series. The saddle, to twice those forces, came from a minimum-mode search that tested its curvature and order once but not its ends, and was mostly followed by relaxations across that mode and our own Newton steps along it. HSE06 and PBEsol each moved the atoms again, without strain. Each method has its own lattice and elastic constants, and its cutoff's middle is 570 eV in r²SCAN, 510 eV in HSE06 and 510 eV in PBEsol. Each relaxed cell was searched for lower electronic states. A strained one starts from the unstrained structure and magnetic order, so another form may come lower under strain. Dipoles come from the stress less the perfect supercell's, averaged over the defect's own symmetry. Charged formation energies have Kumagai and Oba's correction, with r²SCAN's static permittivity and its slope in the strain. Their dipoles take the band edge's own slope, in place of the program's estimated offset. A barrier is a plain difference of energies.", "known_error": "This kind missed its check against measurements. The main methods missed five measured migration volumes, all small, by 93% of their mean size on average. Only one was in a host with a gap, germanium, where r²SCAN has the right sign but over twice the size. No saddle's anisotropy was checked. A migration volume can depend on the supercell's size, mostly in oxides and Ge. In r²SCAN a larger supercell changed 13 of 77 migration volumes by over 10% and 0.5 Å³, with a median of 19% among those. Ten of them were among the 32 in oxides, and two among the five in Ge.", "definitions": "Strain and stress are positive in tension. The conventional cell's a lies along x and its b in the plane of x and y, and tensors are listed as xx, yy, zz, yz, xz and xy. The elastic dipole is minus the formation energy's slope in the strain, with the atoms' chemical potentials fixed. The relaxation volume is that energy's slope in the pressure, where 1 Å³ is 6.24 meV/GPa. It's the crystal's change of volume at a fixed number of sites. An atom's listed neighbours are only its nearest, and may leave out bonds that are over about a tenth longer. A charged defect's values depend on where its electrons go, and have the Fermi level tied to the valence band's top unless they name the conduction band. Where a strain splits either edge, dipoles and slopes take its mean. In this host two valleys of the valence band's top are nearly level, so its slope is a blend of theirs. The barrier is the saddle's energy over the lowest form's, which needn't lie beside it, and leaves out the defect's formation. The migration dipole is the saddle's less the mean over the lowest form's orientations, and a positive migration volume means that pressure raises the barrier. Under biaxial strain the crystal is a film on the named plane with a free face, and under uniaxial stress a bar along the named direction with free sides, both by linear elasticity. Slopes are for the printed orientation under each equivalent plane or direction. The series takes at each sign the one that lowers the energy most, as if the defect could turn, and does so for the form and the saddle separately, so it gives the easiest copy of this hop, which needn't be enough for long-range travel. The barrier's slopes hold only while a strain splits the lowest form's orientations by less than kT.", "notes": ["Another saddle on the path lay within 0.15 eV of this one, and could become the highest under strain.", "This charge needn't be the stable one at a given Fermi level.", "Without strain, one such path runs only within one plane, or any equivalent one, and the search found none as low that spreads further.", "At a biaxial strain of +2% in r²SCAN, the lowest form may have changed its form, as an atom moved 0.48 Å and its energy is 16 meV lower than the stresses account for."], "host_crystal": {"space_group": "P-3m1", "a_b_c_Å": {"r²SCAN": [3.935, 3.935, 6.127], "HSE06": [3.919, 3.919, 6.139], "PBEsol": [3.906, 3.906, 6.041]}, "volume_per_atom_Å3": {"r²SCAN": 16.43, "HSE06": 16.33, "PBEsol": 15.97}, "bulk_modulus_GPa": {"r²SCAN": 116, "HSE06": 117, "PBEsol": 117}, "elastic_constants_in_r²SCAN_GPa": {"C11": 212, "C12": 127, "C13": 85, "C14": 31, "C24": -31, "C33": 134, "C44": 64, "C56": 31, "C66": 43}, "band_gap_eV": {"r²SCAN": 4.23, "HSE06": 5.28, "PBEsol": 3.77}, "gap_under_pressure_meV_per_GPa": {"r²SCAN": 1.8, "HSE06": 5.2, "PBEsol": 2.1}}, "lowest_form": {"charge": 4, "net_spin_μB": 0, "structure_in_r²SCAN": {"point_group_within_0.1_Å": "-3m", "in_words": "One Sn lies between the sites, with 6 O at 2.12 Å. The host's other largest moves are La by 0.45 Å, La by 0.45 Å, La by 0.44 Å and La by 0.44 Å.", "nearest_atoms_Å": ["Sn 0.00 0.00 0.00", "O 1.61 -0.92 1.02", "O 1.61 0.92 -1.02", "O 0.00 -1.87 -0.99", "O 0.00 1.87 0.99", "O -1.61 -0.92 1.02", "O -1.61 0.92 -1.02", "La -2.13 1.25 1.95", "La 2.14 -1.25 -1.95", "La -2.13 -1.25 -1.96", "La 2.14 1.25 1.94"]}, "Bader_charges_and_volumes_in_r²SCAN": "Sn +2.36 e and 10.2 Å³; the perfect host's La +2.09 e and 18.8 Å³; the perfect host's O -1.39 e and 14.8 Å³", "elastic_dipole_eV": {"r²SCAN": [10.5, 10.5, 35.0, 0.0, 0.0, 0.0], "HSE06": [13.0, 13.0, 34.4, 0.0, 0.0, 0.0], "PBEsol": [15.1, 15.1, 28.8, 0.0, 0.0, 0.0]}, "relaxation_volume_Å3": {"r²SCAN": 36.0, "HSE06": 35.8, "PBEsol": 32.9}, "relaxation_volume_with_the_Fermi_level_at_the_conduction_band_Å3": {"r²SCAN": 37.2, "HSE06": 39.1, "PBEsol": 34.3}}, "saddle": {"charge": 4, "net_spin_μB": 0, "structure_in_r²SCAN": {"point_group_within_0.1_Å": "1", "in_words": "One Sn lies between the sites, with 4 O at 1.95 to 2.03 Å and 1 La at 2.90 Å. One O has 1 Sn at 1.95 Å, 3 La at 2.45 to 2.51 Å and 1 La at 2.88 Å, and lies 0.86 Å from a site of O, which in the perfect crystal has 4 neighbours at a mean 2.39 Å. The host's other largest moves are La by 1.09 Å, O by 1.03 Å, La by 0.89 Å and O by 0.78 Å.", "nearest_atoms_Å": ["O -0.41 0.04 -0.88", "Sn 0.41 -0.04 0.88", "O 1.05 1.07 2.37", "O -0.40 -1.69 1.59", "O 2.33 -0.02 0.22", "La -2.59 1.17 -0.79", "La 1.52 1.46 -1.52", "La -0.64 -2.46 -1.00", "O -1.87 0.96 1.52", "La -0.62 0.02 -3.76", "La -0.92 0.10 3.45"]}, "Bader_charges_and_volumes_in_r²SCAN": "Sn +2.31 e and 11.9 Å³; O -1.32 e and 12.5 Å³", "elastic_dipole_eV": {"r²SCAN": [13.3, 17.3, 42.6, -1.7, -3.4, -0.2], "HSE06": [16.4, 20.6, 40.7, -1.8, -3.4, 0.0], "PBEsol": [17.8, 21.7, 38.7, -1.7, -3.5, 0.1]}, "relaxation_volume_Å3": {"r²SCAN": 45.1, "HSE06": 44.0, "PBEsol": 43.9}, "relaxation_volume_with_the_Fermi_level_at_the_conduction_band_Å3": {"r²SCAN": 46.3, "HSE06": 47.3, "PBEsol": 45.2}}, "hop": {"largest_moves_between_its_ends": "Sn by (-1.1, 1.2, 0.0) Å, O by (0.9, -0.1, -0.3) Å and O by (-0.7, 0.2, 0.4) Å", "barrier_eV": {"r²SCAN": 1.54, "HSE06": 1.51, "PBEsol": 1.57}, "migration_dipole_eV": {"r²SCAN": [2.9, 6.8, 7.6, -1.7, -3.4, -0.2], "HSE06": [3.5, 7.6, 6.4, -1.8, -3.4, 0.0], "PBEsol": [2.7, 6.6, 9.9, -1.7, -3.5, 0.1]}, "migration_volume_Å3": {"r²SCAN": 9.1, "HSE06": 8.3, "PBEsol": 11.0}, "slopes_of_the_barrier": {"meV_per_%_of_biaxial_strain": {"(0 0 1)": {"r²SCAN": 0, "HSE06": -33, "PBEsol": 36}}, "meV_per_%_of_strain_under_uniaxial_stress": {"[1 0 0]": {"r²SCAN": 18, "HSE06": 12, "PBEsol": 26}, "[1 1 0]": {"r²SCAN": -29, "HSE06": -41, "PBEsol": -26}, "[0 1 0]": {"r²SCAN": 12, "HSE06": 13, "PBEsol": 21}}}, "classical_rates_with_an_assumed_prefactor_of_1e13_per_s": {"at_400_°C": {"log10_of_hops_per_s": {"r²SCAN": 1.4, "HSE06": 1.7, "PBEsol": 1.3}, "factor_at_1_GPa_of_pressure": {"r²SCAN": 0.37, "HSE06": 0.41, "PBEsol": 0.3}, "range_of_the_methods_in_decades": 0.4}}}, "agreement_of_the_methods": "Each of the defect's volumes and slopes has 3 methods. Of the 9 that aren't close to zero, they differ on the sign of 1 (the biaxial slope for the barrier on (0 0 1)), and their range is a median 25% of the largest size.", "series_in_r²SCAN": {"hydrostatic_pressure": {"volume_change_%": [-1.5, 0.0, 1.5], "pressure_GPa": [1.79, 0.0, -1.68], "lowest_form": {"mean_distance_from_Sn_to_its_6_nearest_O_Å": [2.118, 2.118, 2.118]}, "saddle": {"mean_distance_from_Sn_to_its_4_nearest_O_Å": [1.977, 1.979, 1.981]}, "barrier_eV": [1.653, 1.545, 1.453]}, "biaxial_strain_on_(0 0 1)": {"strain_%": [-2.0, -1.0, 0.0, 1.0, 2.0], "stress_GPa": [-5.02, -2.41, 0.0, 2.2, 4.2], "volume_change_per_unit_strain": 0.73, "lowest_form": {"mean_distance_from_Sn_to_its_6_nearest_O_Å": [2.1, 2.11, 2.118, 2.124, 2.124]}, "saddle": {"mean_distance_from_Sn_to_its_4_nearest_O_Å": [1.97, 1.974, 1.979, 1.984, 1.987]}, "barrier_eV": [1.604, 1.559, 1.545, 1.558, 1.65]}, "uniaxial_stress_along_[1 0 0]_unless_another_is_named": {"strain_%": [-1.0, 0.0, 1.0], "stress_GPa": [-0.89, 0.0, 0.87], "volume_change_per_unit_strain": 0.14, "lowest_form": {"mean_distance_from_Sn_to_its_6_nearest_O_Å": [2.116, 2.118, 2.119]}, "saddle": {"direction": ["[1 0 0]", null, "[1 1 0]"], "mean_distance_from_Sn_to_its_4_nearest_O_Å": [1.978, 1.979, 1.979]}, "barrier_eV": [1.522, 1.545, 1.506]}}, "run_times": ["r²SCAN relaxation and search for lower states of the perfect supercell, in the DFT code (120 atoms): 177 s on 8 vCPUs (AMD EPYC).", "r²SCAN relaxation and search for lower states, in the DFT code, 2 runs (121 atoms): 239 to 454 s each on 8 vCPUs (AMD EPYC, Intel Xeon).", "r²SCAN relaxations and searches for lower states under strain of the perfect supercell, in the DFT code, 4 runs (120 atoms): 315 to 698 s each on 8 vCPUs (AMD EPYC).", "r²SCAN relaxations and searches for lower states under strain, in the DFT code (121 atoms): 2,402 s on 8 vCPUs (Intel Xeon).", "r²SCAN saddle search and search for lower states, in the DFT code (121 atoms): 771 s on 8 vCPUs (AMD EPYC).", "r²SCAN saddle searches and searches for lower states under strain, in the DFT code (121 atoms): 1,715 s on 8 vCPUs (AMD EPYC).", "HSE06 relaxation and search for lower states of the perfect supercell, in the DFT code (120 atoms): 48 s on one H200.", "HSE06 relaxation and search for lower states, in the DFT code (121 atoms): 29 s on one H200.", "HSE06 saddle search and search for lower states, in the DFT code (121 atoms): 35 s on one H200.", "PBEsol relaxation and search for lower states of the perfect supercell, in the DFT code (120 atoms): 154 s on 8 vCPUs (AMD EPYC).", "PBEsol relaxation and search for lower states, in the DFT code (121 atoms): 274 s on 8 vCPUs (AMD EPYC).", "PBEsol saddle search and search for lower states, in the DFT code (121 atoms): 269 s on 8 vCPUs (AMD EPYC)."]}